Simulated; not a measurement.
{"formula": "C10H10Cl4MnN2", "space_group": "C2/c", "property": "magnetic ordering temperature, exchange couplings and magnons", "method": {"name": "r²SCAN+rVV10 fit to collinear orders' energies, with a classical Monte Carlo", "program": "The DFT code and UppASD 6.0.2", "known_error": "On insulators in our tests, it came within a quarter of the measured ordering temperature for 8 of 17, and was mostly too high."}, "notes": ["These values belong to the calculated collinear order, which may well not be the real one, and another order would have others.", "The couplings are from the energies of collinear orders, with the relaxed crystal held. 10 runs were made, in cells of up to 108 atoms. The k-meshes have 16 to 36 points.", "The magnons are from linear spin-wave theory without anisotropy.", "The Curie–Weiss temperature is much rougher than an ordering temperature, and can have the wrong sign where couplings compete.", "A coupling's neighbours are the number of such pairs that an atom of its first site has, on average.", "With the same couplings, quantum spins S would have mean-field and Curie–Weiss temperatures (S + 1)/S times as large as these classical ones.", "For Cr, Mn, Fe and Ni, r²SCAN's couplings are about 1.2 to 2.2 times too strong (judging by Alaei et al., arXiv:2504.15764). Classical spins order too low, which partly hides that in the temperature.", "The remaining notes are on the crystal's structure and ground state.", "Without a U, the gap in r²SCAN+rVV10 of a compound with moments on an open d shell can be several times too narrow.", "r²SCAN+rVV10 can choose the wrong magnetic order, or give one to a crystal that really has none."], "caution": "The crystal's structure or ground state is in some doubt; see the notes after the results.", "structure": {"cell": {"a": 15.368, "b": 12.605, "c": 6.797, "beta": 114.12}, "sites": [["N", "8f", 0.2316, 0.0842, 0.1419], ["H", "8f", 0.0501, 0.2485, 0.9069], ["H", "8f", 0.0754, 0.0899, 0.3258], ["H", "8f", 0.2165, 0.2437, 0.1862], ["H", "8f", 0.1994, 0.4132, 0.7415], ["H", "8f", 0.2422, 0.0769, 0.6005], ["Mn", "4e", 0, 0.419, 0.25], ["C", "8f", 0.0487, 0.0801, 0.835], ["C", "8f", 0.0891, 0.1747, 0.9395], ["C", "8f", 0.1028, 0.0132, 0.3958], ["C", "8f", 0.1812, 0.1744, 0.0949], ["C", "8f", 0.1952, 0.0088, 0.5488], ["Cl", "8f", 0.0998, 0.4394, 0.0233], ["Cl", "8f", 0.1115, 0.2831, 0.4825]], "relaxed_in": "r²SCAN+rVV10", "starting_structure": "a measured one from the Crystallography Open Database"}, "values": {"neel_temperature_K": 0.88, "mean_field_temperature_K": 2.8, "curie_weiss_temperature_K": -3.4, "model_keeps_the_order": true, "magnon_bandwidth_meV": 0.26, "fastest_magnon_speed_km_per_s": 0.12, "slowest_magnon_speed_km_per_s": 0.08, "mean_spins_with_what_they_induce_μB": {"Mn": 5.0}, "chief_couplings": [{"pair": "Mn–Mn", "distance_Å": 3.97, "neighbours": 2, "spins": "opposed", "J_meV": -0.37}, {"pair": "Mn–Mn", "distance_Å": 6.8, "neighbours": 2, "spins": "parallel", "J_meV": -0.04}, {"pair": "Mn–Mn", "distance_Å": 8.21, "neighbours": 2, "spins": "opposed", "J_meV": -0.03}]}, "ground_state": {"method": "r²SCAN+rVV10", "program": "dft", "energy_above_hull_meV_per_atom": 181, "magnetic_order": "antiferromagnetic", "kind_of_order_is_decided_in_this_method": false}, "notes_on_the_results": {"notes": ["They are fitted to E = −Σ J e·e over pairs of unit vectors, so a positive J favours parallel spins. There are 3 couplings, out to 8.2 Å, which take in those of longer bonds. The fit misses the energies by 0.01 meV per spin, where those energies span 0.80 meV per spin.", "All of one atom's couplings add up to: Mn +0.72 meV. In such a sum each counts as positive where it favours this order. In the model, parallel spins lie 0.80 meV per spin above this order, with the structure held.", "In the model this order is stable against every small turn, so no spiral, canting or other order lies lower.", "The remaining notes are on the crystal's structure and ground state.", "The magnetic order is undecided, since the lowest states are too close to rank with confidence.", "The gap depends on the order: in r²SCAN+rVV10 and on the same k-points, another state, with a net moment of 5.0 μB per formula unit, has a gap that is 0.06 eV narrower."]}, "run_times": {"this_property": ["r²SCAN+rVV10 single point, 10 runs (spin-polarised): from 19 s (54 atoms, 36 k-points) to 54 s (108 atoms, 18 k-points) on 16 vCPUs (AMD EPYC), summing to 5.5 min.", "UppASD, classical Heisenberg Monte Carlo temperature scan with the model's ground state and spin waves (2 spins and 6 couplings per cell, supercells of some thousands of spins): 24 s on 16 vCPUs (AMD EPYC).", "Together these used 95 vCPU-minutes."]}}